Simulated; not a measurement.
{"formula": "Ba2ZnO3", "space_group": "C2/c", "property": "point defect", "of": {"defect": "interstitial O"}, "method": {"name": "r²SCAN supercell at one k-point, searched from several starting structures in PBEsol, relaxed in VASP, given its energies by single points in our DFT code, corrected for its size, and set against HSE06's band edges", "program": "VASP 6.6.1 for the supercells' structures, with our DFT code for their energies, our DFT code for the band edges and the permittivity, and pydefect 0.10.1 for the correction", "known_error": "This sort of defect wasn't checked systematically, but donors' levels deeper than 0.1 eV were 0.4 eV from measured ones on average, and anion vacancies' 0.6 eV; formation energies were 0.5 eV off for Schottky and Frenkel pairs, nearly all in halides, and a like calculation of neutral oxygen vacancies was 0.8 eV off. All those tests but the oxygen vacancies' had VASP's energies for the supercells, and not our DFT code's. The cells weren't relaxed again in our DFT code, which would usually change the energies only slightly."}, "notes": ["Charges from 0 to −2 were calculated, in a supercell of 72 atoms whose images lie 10.5 Å apart. There, at one mean-value k-point, away from Γ, VASP relaxed nine defect structures with PBEsol, and then, with r²SCAN, the best at each charge that the defect held. A relaxation stops, often at its first step in the second functional, once it is predicted to gain under 4 meV more in the first or 8 meV in the second, and that gain is counted. One that runs out of steps may have up to 50 meV left. The size correction (after Kumagai and Oba) uses a static permittivity of 17 to 22 by axis.", "Each charge's spin was chosen in PBEsol, at a k-point that splits degenerate levels, so a higher one may be the true one. Only its likeliest places were calculated, so a lower one may have been missed. Only the nearest neighbours are listed, so longer bonds may be left out. HSE06 often makes so wide a gap too narrow, by a few tenths of an eV or, in the widest, by over 2 eV, so levels may lie further from one edge or both than is given, and one just inside the true gap may be missed. The edges' error also passes into the formation energies of charged states, and of those with a shallow or localised carrier.", "The remaining notes are on the crystal's structure and ground state.", "The gap in r²SCAN is typically 20 to 30% too narrow, by our tests."], "values": {"host_band_gap_eV": 4.41, "stable_charges": [0, -2], "further_charges_may_be_stable": true, "transition_levels": [{"charges": "0/-2", "above_valence_band_eV": 2.12, "below_conduction_band_eV": 2.29}], "formation_energy_with_fermi_level_at_valence_band_top_eV": {"0": 1.32, "-1": 3.45, "-2": 5.55}, "formation_energy_with_fermi_level_in_mid_gap_eV": 1.14, "growth_for_these_energies": {"favours_the_defect": "most", "chemical_potentials_from_elements_at_0_K_eV": {"O": -1.1}, "in_equilibrium_with": ["O₂ gas at 1000 K and 1 bar"]}, "opposite_growth": {"chemical_potentials_from_elements_at_0_K_eV": {"O": -3.62}, "in_equilibrium_with": ["solid BaO from the Materials Project", "solid BaZn₁₃ from the Materials Project"], "adds_to_formation_energy_eV": 2.51}}, "structure": {"cell": {"a": 5.849, "b": 11.374, "c": 12.585, "beta": 93.29}, "sites": [["Ba", "8f", 0.2336, 0.2051, 0.3474], ["Ba", "8f", 0.2409, 0.1037, 0.925], ["Zn", "8f", 0.2294, 0.4983, 0.8362], ["O", "4e", 0, 0.003, 0.25], ["O", "4e", 0, 0.4063, 0.25], ["O", "8f", 0.1818, 0.3297, 0.8669], ["O", "8f", 0.2271, 0.0985, 0.5352]], "relaxed_in": "r²SCAN", "starting_structure": "a measured one from the Crystallography Open Database"}, "ground_state": {"method": "r²SCAN", "program": "our DFT code", "energy_above_hull_meV_per_atom": 0, "magnetic_order": "none"}, "notes_on_the_results": {"notes": ["Aligned by the mean electrostatic potential, HSE06's valence-band top lies 0.81 eV below r²SCAN's, and its conduction-band bottom 0.21 eV above r²SCAN's, whose gap is 3.39 eV with the supercell's settings. Unless it is said below, a deep level stays put while those edges move, so its depth changes by that edge's shift.", "The formation energies and levels are from single points in our DFT code with r²SCAN, at the same k-point, on the structures that VASP relaxed: the perfect cell's and the defect's at charges of 0, −1 and −2. The elements' energies are our DFT code's too, as the chemical potentials are. The structures, the spins, the orbitals that decide which states count and the relaxation that follows a capture are VASP's. So are r²SCAN's own gap and band edges above.", "The level (0/−2) takes more than one electron at once, but there the charge −1 lies 0.02 eV higher, so near that a negative U isn't shown.", "At a charge of −2, it has 4 Ba at 2.47 to 2.55 Å, 2 Zn at 2.50 Å and 4 O at 2.61 to 3.02 Å, and one O atom has moved 0.8 Å away from it. At a charge of 0, it has 1 O at 1.49 Å.", "From its element at 0 K, whatever else that would form, it costs 1.10 eV less.", "At a charge of 0 the defect can capture an electron from the conduction-band bottom, which frees 2.28 eV. Its luminescence isn't settled, since with the atoms held the charge of −1 didn't stay on the defect, so these numbers are only for information. The atoms then move, and give 2.88 eV to phonons, which is more than that, so it gives off no light. Of that relaxation, 0.18 eV is the correction for the cell's size, mostly for the ions' polarisation beyond it. The motion and its forces are only those within the cell. By the forces that set off that motion, the phonons' mean energy is 7 meV, and so the Huang–Rhys factor is 413. The two states' parabolas cross 0.03 eV up, which is the classical barrier to capture without light. Any error in HSE06's gap passes into these energies. This capture is at the level (0/−1), 2.13 eV above the valence-band top and 2.28 eV below the conduction-band bottom. That isn't among the levels above, since the state at a charge of −1 misses being stable by 0.02 eV where it comes nearest. In that state, with one unpaired electron and 89% of the atoms' spin on two O, it has 1 O at 2.20 Å, 4 Ba at 2.58 Å and 2 Zn at 2.60 Å. The atoms' path between the two charges isn't known, so the phonons' energy, the Huang–Rhys factor and the barrier can't be trusted.", "No run was made at a positive charge, since the search stops where PBEsol shows no level of the defect's own for more holes, so such a state isn't ruled out.", "O₂ is taken as no richer than at 1000 K and 1 bar, and all else is at 0 K. With the Fermi level less than 1.64 eV below the conduction-band bottom its energy is below zero, so it would form until it had pushed the Fermi level back."]}, "run_times": {"this_property": ["Our DFT code, r²SCAN single point, 5 runs: from 13 s (24 atoms, 24 k-points) to 69 s (73 atoms, 1 k-point, spin-polarised, charged cell) on 4 vCPUs, summing to 3.7 min.", "Our DFT code, HSE06 single point with band energies (24 atoms, 20 k-points, bands at 1 k-point): 2.6 min on 16 vCPUs (AMD EPYC).", "Our DFT code, r²SCAN single point with band energies (24 atoms, 50 k-points, bands at 4 k-points): 10 s on 16 vCPUs (AMD EPYC).", "Our DFT code, r²SCAN DFPT Γ-point phonons, permittivity and Born charges with their ground state (24 atoms, 24 k-points, further k-points of its own for the field's response): 72 s on 16 vCPUs (AMD EPYC).", "pydefect, finite-size charge corrections, 10 runs: 2 to 3 s each on 4 vCPUs, summing to 23 s.", "Its runs, timed or not, include those on the perfect crystal, and any on an element, but not those behind its hull of competing phases."]}}